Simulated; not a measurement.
{"formula": "Rb2SeCl6", "space_group": "Fm-3m", "property": "effective masses", "method": {"name": "r²SCAN+rVV10 without spin–orbit coupling or phonons, as the bare bands' conductivity masses, averaged over each edge's carriers at 300 K", "program": "The DFT code and BoltzTraP2 26.3.1", "known_error": "In our tests against HSE06 with spin–orbit coupling, r²SCAN's mean masses were 8% off for the electrons of 12 semiconductors and 13% off for the holes of nine, which were mostly too light."}, "notes": ["The distance to the next band is the least at one k-point, among the states within 0.1 eV of the edge.", "The remaining notes are on the crystal's structure and ground state.", "The gap of a halide in r²SCAN+rVV10 is typically 25 to 35% too narrow, by our tests."], "structure": {"cell": {"a": 9.92}, "sites": [["Rb", "8c", 0.25, 0.25, 0.25], ["Se", "4a", 0, 0, 0], ["Cl", "24e", 0.2432, 0, 0]], "relaxed_in": "r²SCAN+rVV10", "starting_structure": "a measured one from the Crystallography Open Database"}, "values": {"electron_mass_mₑ": 0.55, "electron_density_of_states_mass_mₑ": 1.4, "effective_density_of_conduction_states_at_300_K_per_cm3": 4e+19, "conduction_bottom_at": "L", "distance_to_the_next_conduction_band_eV": 1.0, "hole_mass_mₑ": 2.3, "hole_density_of_states_mass_mₑ": 8.9, "effective_density_of_valence_states_at_300_K_per_cm3": 6.7e+20, "valence_top_at": "W", "distance_to_the_next_valence_band_eV": 0.33}, "ground_state": {"method": "r²SCAN+rVV10", "program": "dft", "energy_above_hull_meV_per_atom": 0, "magnetic_order": "none"}, "run_times": {"this_property": ["r²SCAN+rVV10 single point with band energies, 2 runs (9 atoms, 4×4×4 k-mesh): 6 s (bands at 3 k-points) and 7 s (bands at 16 k-points) on 4 vCPUs (AMD EPYC).", "r²SCAN+rVV10 single point with band energies, 4 runs (9 atoms, 4×4×4 k-mesh): from 7 s (bands at 94 k-points) to 14 s (bands at 320 k-points) on 16 vCPUs (AMD EPYC), summing to 40 s.", "BoltzTraP2, band interpolation and Boltzmann transport (9 atoms, 4 bands, 284 irreducible k-points): 8 s on 4 vCPUs (AMD EPYC).", "Together these used 12 vCPU-minutes."]}}